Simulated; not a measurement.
{"formula": "W3MoTe8", "space_group": "P-6m2", "property": "electric field gradients and quadrupole couplings", "method": {"name": "r²SCAN+rVV10", "program": "dft", "known_error": "In our tests on 74 crystals, 83 quadrupole couplings of various elements lay typically 10% from the measured ones, and within 25% four times in five, though small ones can be far off."}, "notes": ["The gradients are for atoms at rest. Vzz is the tensor's principal value of largest size. A coupling is the size of eQVzz/h, for the isotope's tabulated quadrupole moment Q (Stone, IAEA, INDC(NDS)-0833, 2021). A site's number counts its element's sites in the structure's order.", "Spin–orbit coupling is left out, which can move the gradients at and beside W and Te. In our tests it moved some heavy elements' by next to nothing, and Bi's in Bi₂Se₃ by over half.", "We haven't compared a gradient at W1 and W2 with measurement, so the known error doesn't cover it.", "The remaining notes are on the crystal's structure and ground state.", "Without spin–orbit coupling, a narrow gap in r²SCAN+rVV10 of a compound of Sb, Te, Hg or Tl can be too wide as well as too narrow.", "With spin–orbit coupling a gap in r²SCAN+rVV10 is usually too narrow, so it needn't be nearer the real one than the gap without."], "values": {"sites": {"W1": {"Vzz_1e21_V_per_m2": -20.0, "asymmetry": 0.0}, "W2": {"Vzz_1e21_V_per_m2": -20.0, "asymmetry": 0.0}, "Mo": {"Vzz_1e21_V_per_m2": -7.12, "asymmetry": 0.0, "Vzz_axis": "along c", "isotope": "95Mo", "quadrupole_coupling_size_MHz": 3.79, "highest_NQR_line_MHz": 1.14}, "Te1": {"Vzz_1e21_V_per_m2": -16.8, "asymmetry": 0.0}, "Te2": {"Vzz_1e21_V_per_m2": -16.7, "asymmetry": 0.0}, "Te3": {"Vzz_1e21_V_per_m2": -16.8, "asymmetry": 0.0}, "Te4": {"Vzz_1e21_V_per_m2": -19.7, "asymmetry": 0.0}}}, "structure": {"cell": {"a": 3.54, "c": 28.406}, "sites": [["W", "1a", 0, 0, 0], ["W", "2h", "1/3", "2/3", 0.2501], ["Mo", "1b", 0, 0, 0.5], ["Te", "2g", 0, 0, 0.1868], ["Te", "2g", 0, 0, 0.3134], ["Te", "2h", "1/3", "2/3", 0.0633], ["Te", "2h", "1/3", "2/3", 0.4368]], "relaxed_in": "r²SCAN+rVV10", "starting_structure": "a calculated one from the Alexandria database"}, "ground_state": {"method": "r²SCAN+rVV10", "program": "dft", "energy_above_hull_meV_per_atom": 23, "magnetic_order": "none"}, "notes_on_the_results": {"notes": ["By Löwdin's projections, Mo's d orbitals hold 5.46 electrons, and dxy + dx²−y² − (dxz + dyz)/2 − dz² is −0.01, with z along the axis of Vzz. These counts move charge from anions to cations, so they compare only between sites with like neighbours, and to about 0.03 electron. A positive imbalance makes Vzz more positive, but uneven p orbitals, which aren't counted, often outweigh it."]}, "run_times": {"this_property": ["r²SCAN+rVV10 single point with electric field gradients (12 atoms, 242 k-points): 33 s on 4 vCPUs (AMD EPYC).", "r²SCAN+rVV10 single point (12 atoms, 242 k-points): 53 s on 4 vCPUs (AMD EPYC).", "Together these used 5.7 vCPU-minutes."]}}